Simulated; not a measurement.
{"formula": "ZrNb5", "space_group": "Cmmm", "property": "surface energy and work function", "of": {"face": "(0 1 0)", "terminations": ["2 Nb, with 2 Nb at 1.54 Å beneath it as cut", "ZrNb, with 2 Nb at 1.75 Å beneath it as cut"]}, "method": {"name": "r²SCAN on a slab", "program": "dft", "known_error": "In our r²SCAN tests, work functions were 0.2 eV too low on average and up to 0.7 (37 faces of 16 crystals), and five elements' mean surface energies within 21% of measurement; compounds' are untested."}, "notes": ["The surface stress is rough: in our test on one face of a metal, it went from 0.8 to 1.9 N/m with the mesh and the thickness.", "The cut breaks 31.4 Nb–Nb (2.94 to 3.52 Å) and 22.4 Zr–Nb (2.94 to 3.30 Å) bonds per nm², for the two new faces together.", "The slab's two sides differ, so its energy and stress are their means, and any pair of numbers is in the order of the terminations.", "The slab is bare and stoichiometric. A learned potential (PET-OMat) chose its cut and starting positions, from which r²SCAN relaxed it, with its middle held. A reconstruction may have been missed, and no other thickness was tried."], "structure": {"cell": {"a": 4.725, "b": 10.081, "c": 4.722}, "sites": [["Zr", "2a", 0, 0, 0], ["Nb", "2c", 0.5, 0, 0.5], ["Nb", "4i", 0, 0.327, 0], ["Nb", "4j", 0, 0.1745, 0.5]], "relaxed_in": "r²SCAN", "starting_structure": "a calculated one from the Alexandria database", "slab": {"atoms": 18, "thickness_A": 15.1, "surface_cell": {"a": 4.72, "b": 4.73, "gamma": 90.0}}}, "values": {"mean_surface_energy_J_per_m2": 1.98, "work_function_eV": [3.53, 3.4], "mean_tensile_surface_stress_averaged_over_directions_N_per_m": 1.5, "outer_atoms_move_out_from_slab_middle_A": [{"Nb": -0.16}, {"Zr": -0.01, "Nb": -0.23}]}, "ground_state": {"method": "r²SCAN", "program": "dft", "energy_above_hull_meV_per_atom": 54, "magnetic_order": "none"}, "run_times": {"this_property": ["The learned potential PET-OMat, first guess at the structure, which DFT may not use (6 atoms): 8 s on 4 vCPUs (AMD EPYC).", "The learned potential PET-OMat, screening and relaxations of candidate slabs, 4 runs (at most 112 atoms): from 37 s (1 face) to 3.0 min (14 faces) on 16 vCPUs (AMD EPYC), summing to 5.2 min.", "r²SCAN relaxation in a fixed cell, 4 runs (cell with vacuum): from 24 s (18 atoms, 64 k-points, 5 steps) to 1.7 min (24 atoms, 56 k-points, 6 steps) on 16 vCPUs, summing to 3.8 min.", "r²SCAN single point, 8 runs: from 9 s (6 atoms, 2,016 k-points) to 81 s (24 atoms, 120 k-points, cell with vacuum) on 16 vCPUs, summing to 4.9 min.", "Together these used 3.7 vCPU-hours.", "These runs were for 4 cuts of its faces together."]}}